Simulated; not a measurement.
{"film": "amorphous In–Ge oxide (In:Ge = 5:1)", "defect": "an oxygen vacancy", "series": "Oxygen vacancies in amorphous In–Ge oxide (In:Ge = 5:1), from site to site", "method": "Plane-wave PAW DFT in our DFT code, at the one k-point (¼, ¼, ¼) and at the film's own fixed lattice. r²SCAN found the structures, with the middle of a smooth cutoff at 330 eV in the searches and then at 540 eV. HSE06, DD-PBE0 and HISS are single points at those structures, at 510 eV. DD-PBE0 has 1/ε∞ = 0.26 of exact exchange, by the film's calculated ε∞, and HISS is a double range-separated hybrid. An even number of electrons was relaxed without spin, and then tested for a lower magnetic state in r²SCAN, but in the hybrids only at saddles with a narrow gap. \"HSE06, relaxed\" is no single point, but has each structure converged again in HSE06. At each charge DFT relaxed starting structures about the site, and for a full shell that stayed there a learned potential proposed more. The lowest form at the site was taken, which needn't be the lowest in the cell. Where hops were searched, it then settled, step by step, into any lower minimum that it reaches with its electrons kept, either over less than 0.2 eV or, if that minimum is no hop away, by a way no higher than its lowest hop. Values are for the settled form unless they say otherwise. A vacancy lies at that O site of the perfect film which is left over when all O are matched to those by the least movement, so it can move while trapped electrons stay on some of the same metals. An ionised one often settles at another site, and its main level then includes that move. Annealing, which wasn't done, would let an ionised one find lower sites and the glass close up further about it, and so raise its levels. Where no other start held two electrons, some moved metals or an O by 1 to 3 Å to make room for them, and how fast such a form arises is unknown. A formation energy has the Fermi level at the conduction edge, counts O from ½O₂ and H from ½H₂ at rest, and has Kumagai and Oba's correction for a charge's images. A level (q/q′) is the Fermi level at which those charges tie. Levels are counted from the same method's conduction edge in the perfect cell, with its atoms at rest, so a negative one is in the gap and a positive one in the band. That edge is at Γ, from a 2×2×2 mesh. Electrons that spread over more than a quarter of the atoms are the band's, and give no value. Atoms' shares and charges, lengths and harmonic wavenumbers are r²SCAN's. A free energy adds the ideal gas and three modes for each atom that comes or goes, and no other change in the film's vibrations or edges. To see whether the glass itself had relaxed, each full shell's form was undone, with any missing O put back in the best of up to 25 holes. A form one hop away wasn't, and may include such a gain. It's the end of one of the lowest few hops, and others may end lower. A metal counts as bonded to O and to H within 2.65 and 2.45 Å for In and 2.35 and 2.1 Å for Ge. A bond to O is broken or made if it passes that by 0.15 Å on both sides. Coordinates are in Å from the O, the vacant site, the H or the middle of two H.", "film's_making": "The film is modelled by 6 cubic and periodic cells of 155 atoms, with no surface and no hydrogen of their own. They're fully oxidised (In at +3, Ge at +4), so no cation dopes them, and they have no carriers. A learned potential cooled each from a melt, at 30 K/ps from 1,900 to 700 K, at no pressure. Its cations began mixed at random, and cells so small can't show whether they would separate. 1 more of this film's cells was dropped for beginning to crystallise. r²SCAN relaxed the cells to zero pressure, though a cube keeps a shear stress, mostly of 1 to 2 GPa, and aged them: it put a vacancy (neutral, and +2) or a proton at each O, or a hydride beside each metal atom, relaxed, undid that and relaxed again, and kept forms that were over 0.04 eV lower with no O–O or metal–metal bond. A wider search can still find lower ones. A sputtered or ALD film isn't made so, and its structure may differ.", "known_errors": "A random sample of defects was repeated, across some tens of amorphous oxides of In or Sn with various other cations. At the same structures, 34 r²SCAN levels differed in VASP by 0.03 eV, and 70 formation energies by 0.05 (root mean squares; 2 and 4% of the gap). From each method's conduction edge, 136 levels lay on average 0.53 eV higher in r²SCAN than in the RPA with G₀W₀'s edge, and 0.38 higher in HSE06 (20 and 14% of G₀W₀'s gap). DD-PBE0's and HISS's differed from the RPA's by 2 and 4% of it (root mean squares), though their gaps are 19 and 23% wider. None of those was a one-electron level, or that of a hydroxyl's own search. The following tests are of the same methods in amorphous In–Ga–Zn oxides, and not in this film. At 34 sites r²SCAN's search was repeated with twice the effort and another seed. Of their 60 forms, 49 kept their energy within 0.05 eV. Seven came out lower, by up to 0.4 eV (about 30% of r²SCAN's gap), and four higher, by up to 0.75. Forms in five compositions were relaxed again in cells eight times as large, in r²SCAN at the lower cutoff and with no new search. Some bare vacancies then gave their electrons to the band, and fell by 0.4 to 1.5 eV (30% of r²SCAN's gap or more), so the small cell can hold forms that a film wouldn't. They were all three neutral ones whose filled level lay within 0.3 eV of the conduction edge, three of 13 from there to 0.7, and seven of nine at +1 within 0.6, but none of 13 deeper forms. With electrons kept at the defect, 39 levels moved by 0.05 eV (root mean square; 4% of that gap), and 81 formation energies by 0.06, but 20 others, in which more than five atoms move over 0.5 Å, by 0.18 (15%). Where the ionised vacancy barely stays at its site, how far it settles depends on the search. ", "lab_check": "Nothing that this method gives for defects in this film has been checked against measurements. Against six measured amorphous oxides with Sn or Mg, HSE06's gaps were on average 31% too narrow, and HISS's and DD-PBE0's 12 and 15% off (root mean squares). What follows is of the same method in oxides of In, Ga and Zn alone. We found no measured thermodynamic level or formation energy of this defect in an amorphous film, so those and their trends with composition are unchecked. In crystalline ZnO, each method makes the vacancy deep, with no stable +1 charge, as is observed. Its filled level's depth there was 32% (1.0 eV) less than its absorption peak's energy in HSE06, which misses our bar of 0.8 eV, and 9 to 11% less in DD-PBE0 and HISS. With no bar set, 53 neutral vacancies' filled levels in amorphous InGaZnO₄ were compared with the mean optical depths of states in two sorts of transistor, which were put down to vacancies only by comparison with DFT. On average HSE06's were 17 and 31% too shallow, DD-PBE0's 36 and 13% too deep, and HISS's within 15%. HSE06's gap of amorphous InGaZnO₄ is 21% under measured ones, and DD-PBE0's and HISS's are 8 to 9% over.", "cell": {"atoms": "In50 Ge10 O95", "side_Å": 12.81, "film's_density_g/cm³": 6.45}, "site": "cell 3, site 62 (In4), an O that was chosen at random, apart from its cell's others", "that_O_in_the_perfect_film": {"its_metals_(and_how_many_O_each_has)": "In at 2.13 Å (6 O), In at 2.16 Å (6 O), In at 2.17 Å (6 O), In at 2.50 Å (5 O)", "Bader_charge_e": -1.28, "electron's_potential_energy_over_the_mean_at_O_eV": 0.35, "atoms_within_3.5_Å_xyz": "O 0.00 0.00 0.00; In -1.30 -1.49 0.80; In -0.83 0.13 -1.99; In 2.06 -0.26 0.61; In -1.64 1.72 0.78; O -2.59 -0.29 -0.72; O -1.75 0.16 2.08; O -1.45 2.21 -1.23; O 0.04 -1.74 -2.57; O 1.97 -2.39 0.27; O 2.27 1.61 1.44; O 0.77 1.34 -2.77; O 3.03 0.03 -1.44"}, "cell's_gap_eV": {"r²SCAN": 1.35, "HSE06": 2.29, "DD-PBE0": 3.08, "HISS": 3.17, "HSE06, relaxed": 2.35}, "calculated_static_permittivity_in_the_correction": 15.0, "charges": [{"charge": "+2", "starting_structures": "26", "has_settled_at_another_O_site": {"its_metals_(and_how_many_O_each_has)": "In at 2.03 Å (5 O), In at 2.07 Å (5 O), In at 2.15 Å (6 O), In at 2.58 Å (6 O)", "Bader_charge_e": -1.28, "electron's_potential_energy_over_the_mean_at_O_eV": 0.26}, "from_the_chosen_site_Å": 2.73, "film's_change": {"furthest_move": "O by 2.36 Å", "move_over_0.5_Å": "3 O and 2 In", "bonds_broken": "4 In–O and 1 Ge–O", "bonds_made": "7 In–O"}, "atoms_within_3.5_Å_xyz": "In 0.10 1.50 -1.25; In 0.61 -1.85 -1.24; O 1.62 -0.08 -1.68; O -1.07 -2.30 -0.11; O -0.81 -0.38 -2.44; O -1.93 1.70 -0.73; O 1.36 -1.36 1.86; O -0.18 2.20 1.63; O -1.93 -0.04 2.02; In 0.00 -0.42 2.97; In -3.37 0.26 0.31", "formation_energy_eV": {"r²SCAN": 2.37, "HSE06": 2.51, "DD-PBE0": 3.22, "HISS": 3.59, "HSE06, relaxed": 2.63}, "of_which_the_images'_correction_in_r²SCAN_eV": 0.41, "formation_energy_at_the_chosen_site,_before_it_settles_eV": {"r²SCAN": 2.46, "HSE06": 2.64, "DD-PBE0": 3.36, "HISS": 3.83, "HSE06, relaxed": 2.74}}, {"charge": "+1", "starting_structures": "5, of which 5 gave electrons to the conduction band", "no_form": "r²SCAN found none here, and the hybrids weren't tried."}, {"charge": "0", "starting_structures": "69, of which 50 gave electrons to the conduction band and 9 went to another place or bonding", "trapped_electrons": {"of_the_highest_filled_level": "Ge with 3 O has 20% (and gains 0.85 e), In with 4 O has 11% (and gains 0.40 e)", "closest_of_those_metals": "Ge–In at 2.82 Å, against 3.69 in the perfect film"}, "film's_change": {"furthest_move": "O by 1.26 Å", "move_over_0.5_Å": "5 O, 1 Ge and 1 In", "bonds_broken": "2 In–O and 1 Ge–O", "bonds_made": "4 In–O"}, "atoms_within_3.5_Å_xyz": "O -0.93 0.29 1.61; In -1.41 -1.59 0.78; In 2.17 -0.35 0.75; In -1.08 0.18 -2.25; O -2.50 -0.31 -0.68; In -1.79 1.92 0.62; O -1.32 2.15 -1.35; Ge 2.14 0.18 -2.02; O -0.13 -1.69 -2.42; O 0.77 1.06 -2.79; O 2.19 1.54 1.58; O 1.87 -2.52 0.35", "trapped_electrons'_Kohn–Sham_level_eV": {"r²SCAN": -0.61, "HSE06": -1.21, "DD-PBE0": -1.95, "HISS": -1.82}, "formation_energy_eV": {"r²SCAN": 5.78, "HSE06": 5.51, "DD-PBE0": 5.55, "HISS": 5.95}}], "level_(+2/0)_from_the_conduction_edge_eV": {"r²SCAN": 1.7, "HSE06": 1.5, "DD-PBE0": 1.17, "HISS": 1.18}, "stable_charge_at_the_conduction_edge,_before_any_hop": {"r²SCAN": "+2", "HSE06": "+2", "DD-PBE0": "+2", "HISS": "+2"}, "those_methods_agree_on_it": true, "levels_with_every_charge_at_the_chosen_site_eV": {"(+2/0)": {"r²SCAN": 1.66, "HSE06": 1.44, "DD-PBE0": 1.1, "HISS": 1.06}}, "notes": ["At charge +2, the film doesn't go back once the defect is undone, but in r²SCAN stays 0.22 eV over where it began.", "At charge 0, relaxing in HSE06 led to another structure, with a move of 0.7 Å, so that has no value.", "At charge 0, the first starts gave no form, so further ones moved metals or an O by 1 to 3 Å, and how fast this one arises is unknown.", "At charge 0, a start in which the vacancy went to another site lay 3.1 eV lower in the search."], "note_on_the_runs": "A run of rough relaxations has up to four, with the time of all and the steps of the longest.", "run_times": ["rough r²SCAN relaxations of a search, in our DFT code, 53 runs (154 to 155 atoms): 123 to 2,221 s each on 4 vCPUs (AMD EPYC, Intel Xeon).", "relaxations with a learned potential, and not DFT, 2 runs (154 atoms): 7 to 9 s each on one shared H100.", "r²SCAN relaxation and single point, in our DFT code, 5 runs (154 to 155 atoms): 148 to 486 s each on 8 vCPUs (AMD EPYC, Intel Xeon).", "single points in HSE06, DD-PBE0, HISS, with the search for lower states, in our DFT code, 4 runs (154 to 155 atoms): 44 to 74 s each on one H100.", "HSE06 relaxation and single point, in our DFT code, 4 runs (154 to 155 atoms): 22 to 25 s each on one H100.", "the molecule O₂ in each method, in our DFT code (2 atoms): 46 s on one H200.", "r²SCAN force constants by finite differences, in our DFT code (155 atoms): 331 s on 8 vCPUs (Intel Xeon).", "single points in r²SCAN, HSE06, DD-PBE0, HISS, with the search for lower states, in our DFT code (155 atoms): 109 s on one H100.", "single points in HSE06, with the search for lower states, in our DFT code (155 atoms): 38 s on one H100."]}